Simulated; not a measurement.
{"step": "SiHCl3* → SiHCl2* + Cl*", "covered_by": "N(CH3)2*, 6 in the cell, or 3.9 a nm²", "face": "TaSi₂(10-12)", "about": "Part of a network of reactions for the thermal atomic layer deposition of TaSi2 on itself. The slab was cut from the crystal at rev-vdW-DF2's lattice (a = 4.800, c = 6.586 Å), and is 7.6 Å thick, with its lowest 52% of atoms held and Si outermost. In rev-vdW-DF2 it had the lowest surface energy of 24 endings of 6 low-index faces that aren't polar, each in its smallest cell, at chemical potentials midway between those of the film's equilibria with its two neighbouring solids. In rev-vdW-DF2's tests of this slab with Cl, CO and an adatom, a finer k-mesh than the energies' moved an energy of adsorption by up to 0.009 eV (0.6%), a wider cell (where the site was the same) by 0.01 eV (0.7%), and more held layers by 0.06 eV (3.8%), where the percentages are of those energies' mean size.", "method": "Plane-wave PAW DFT in our DFT code. rev-vdW-DF2 made the structures and vibrations, from starts that learned potentials proposed, and r²SCAN+rVV10, optB88-vdW and RPBE are single points on those structures. optB88-vdW is close kin to rev-vdW-DF2, so their agreement shows little. RPBE has no dispersion, so it binds large fragments too weakly, to the slab and to each other. A star marks what is adsorbed. Energies are electronic, with no zero-point energy unless they say so. PET-MAD ran with D3 dispersion. The slab is Ta27Si60, with its lowest 45 atoms held, in a cell of 1.53 nm² by 27.5 Å, with a dipole correction. Its k-mesh is 2×2 shifted for structures and 3×3 shifted for energies, which are extrapolated from a Gaussian smearing of 0.2 eV. Each energy had a search for lower electronic states. rev-vdW-DF2's also tested for a magnet, and the other methods have spin only where it found one. In a bond or a structure the slab's atoms are marked (s) and the layer's (l), and z is from the slab's highest atom under the layer alone. Atoms count as bonded within 1.22 times the sum of their covalent radii plus 0.1 Å, and hollows of different stacking aren't told apart. Wavenumbers are with the slab held still, so by the reduced mass the stretch of a bond to one of its atoms is too low, by up to about half where that atom is much the lighter. The layer is held still too, so the stretch of a heavy atom's bond to one of its light atoms can be several times too low. The layer's copies are spectators, and whatever the equation names is added to them. Every structure has that same count, which stay whole on the slab but are arranged anew, and its energy is taken against the layer alone, as its own search arranged it, which needn't be the lowest way. What is added can squeeze the spectators into the rest of a small cell, which can cost more than on a wide face at this coverage. Only a metal atom that is added, bare or in a complex, may bond to spectators, and not if one of its ligands is their like. Any other bond to one counts as another species, and so as another step. Whether such a layer would form, or last at a process's temperature, isn't tested here. Each reactant and product is at its lowest found, in a cell of its own with the whole layer. But SiHCl3* was sought by landing the free molecule, so a lower form may lie behind a barrier. A path may pass through such a form, and the values still count from the given one.", "the_layer_alone_in_rev-vdW-DF2": {"copies_by_their_bonds": {"N to 1 Si and 1 Ta": 3, "N to 1 Si": 3}}, "search": "The learned potential PET-MAD began 18 scans and 40 guesses with the bonds half made, tried tops in 112 further arrangements of the spectators, and refined the lowest. DFT tried 1 of its lowest paths, and a lower one may exist. Moves between sites, of the spectators too, are taken to be faster than the step.", "known_errors": ["Against 15 barriers of small molecules on Ru, Rh, Ir and NiAl, derived from measurements (three are those of functionals that match molecular beams, one of them RPBE), the mean absolute error was 0.41 eV (46% of the mean size) in rev-vdW-DF2, 0.50 (55%) in r²SCAN+rVV10, 0.35 (39%) in optB88-vdW and 0.16 (18%) in RPBE. On average rev-vdW-DF2 put the 7 from the gas 0.56 eV (77%) too low, the 5 splittings on the surface 0.29 eV (31%) too low and the 3 recombinations 0.28 eV (22%) too high. In rev-vdW-DF2, 29 differences between them of over 0.2 eV (0.87 on average) were 58% off, and 86% had the right sign. So rev-vdW-DF2 missed our pass mark (0.2 eV and 25%, with differences under 50% off and 85% right in sign). RPBE met it. Trends between faces are barely tested. No measured case had a halogen, a precursor or a large ligand, or was on Mo or a silicide.", "That check is of clean faces. Among spectators only two values were checked, water's binding among O on Ru and CO's barrier to burning among O on Rh (with 0.44 of a layer, against the measured 0.5), and the mean absolute error was 0.18 eV (20% of the mean size) in rev-vdW-DF2, 0.33 (37%) in r²SCAN+rVV10, 0.18 (21%) in optB88-vdW and 0.27 (30%) in RPBE. These are too few for a pass.", "A lower arrangement may exist. A fragment that is no step's reactant has seldom had such a start.", "Of 161 random states and tops on covered faces, a search twice as long from another seed found one lower by over 0.1 eV for 29 (18%), by 1.12 eV at most, and only a higher one for 25. It found one for 1 of the 2 that had none.", "In 14 random cases with no spin in the narrower cells, VASP's r²SCAN+rVV10 gave the saddles' heights over their two ends within 0.008 eV of this program's on average (1.0% of their mean size), and 0.04 eV at worst."], "outcome": "The top is a saddle that was converged on DFT's forces, with a negative curvature along its mode. DFT relaxations from its two sides gave the structures before and after it. Those could stop at 0.05 eV/Å, so either may be a shelf and no true minimum.", "top_above_the_reactants_eV": {"covered": {"rev-vdW-DF2": 1.12, "r²SCAN+rVV10": 1.33, "optB88-vdW": 1.12, "RPBE": 1.76, "range": "0.64 eV, 48% of their mean size (0.21 eV without RPBE)"}, "clean": {"r²SCAN+rVV10": 0.54, "optB88-vdW": 0.54, "RPBE": 0.64}}, "top_above_the_free_molecule_eV": {"covered": {"rev-vdW-DF2": 0.78, "r²SCAN+rVV10": 0.97, "optB88-vdW": 0.64, "RPBE": 1.95, "range": "1.31 eV, 121% of their mean size (0.33 eV without RPBE)", "signs": "agree"}, "clean": {"r²SCAN+rVV10": 0.13, "optB88-vdW": 0.03, "RPBE": 0.86}}, "top_above_the_products_eV": {"covered": {"rev-vdW-DF2": 1.29, "r²SCAN+rVV10": 1.55, "optB88-vdW": 1.2, "RPBE": 0.31, "range": "1.24 eV, 114% of their mean size (0.35 eV without RPBE)"}, "clean": {"r²SCAN+rVV10": 1.61, "optB88-vdW": 1.37, "RPBE": 1.14}}, "reaction_energy_eV": {"covered": {"rev-vdW-DF2": -0.17, "r²SCAN+rVV10": -0.23, "optB88-vdW": -0.08, "RPBE": 1.45, "range": "1.68 eV, 348% of their mean size (0.15 eV without RPBE)", "signs": "differ, but only by RPBE's"}, "clean": {"rev-vdW-DF2": -0.98, "r²SCAN+rVV10": -1.08, "optB88-vdW": -0.84, "RPBE": -0.5}}, "rates": {"about": "By transition-state theory, at kT/h over the highest in free energy of the top and the two sides, with no tunnelling, diffusion or count of equivalent paths. Where two fragments meet, a constant is per site, and is to be multiplied by both coverages. The adsorbate's atoms vibrate harmonically on a rigid slab, with imaginary modes and those under 50 cm⁻¹ raised to that, which understates the entropy of what is loosely bound. They leave out the layer's own vibrations and the entropy of its arrangements.", "°C": [200, 300, 400], "forward": {"rev-vdW-DF2_zero_point_change_to_the_top_eV": -0.07, "rev-vdW-DF2_prefactor_over_the_top_at_300_°C_per_s": "5.4e+12", "log10_rate_constant_per_s": {"rev-vdW-DF2": [1.4, 3.5, 4.9], "r²SCAN+rVV10": [-0.8, 1.6, 3.3], "optB88-vdW": [1.4, 3.4, 4.9], "RPBE": [-5.4, -2.2, 0.1], "range": [6.8, 5.7, 4.8], "range_without_RPBE": [2.2, 1.9, 1.6]}}, "backward": {"rev-vdW-DF2_zero_point_change_to_the_top_eV": -0.06, "rev-vdW-DF2_prefactor_over_the_top_at_300_°C_per_s": "1.6e+14", "log10_rate_constant_per_s": {"rev-vdW-DF2": [1.0, 3.4, 5.0], "r²SCAN+rVV10": [-1.8, 1.0, 3.0], "optB88-vdW": [2.0, 4.1, 5.7], "RPBE": [11.4, 12.0, 12.3], "range": [13.2, 11.0, 9.3], "range_without_RPBE": [3.8, 3.1, 2.7]}}, "from_the_gas": {"about": "Of an ideal gas that is trapped at every collision, and then either leaves or takes this step, on 15 sites a nm². It assumes a free way to where the path begins, which may be a ready hole in the layer, so the real chance may be orders of magnitude lower.", "collisions_per_site_and_s_at_10_Pa": [6900.0, 6300.0, 5800.0], "log10_chance_per_collision_if_the_way_in_is_free": {"rev-vdW-DF2": [-11.5, -9.9, -8.7], "r²SCAN+rVV10": [-13.5, -11.6, -10.2], "optB88-vdW": [-10.0, -8.7, -7.7], "RPBE": [-23.9, -20.2, -17.5], "range": [13.9, 11.5, 9.8], "range_without_RPBE": [3.5, 2.9, 2.5]}}}, "in_rev-vdW-DF2": {"apart": {"SiHCl3*": "it lies clear of the slab", "Cl*": "Cl to 1 Si and 1 Ta", "SiHCl2*": "Si to 1 Si and 1 Ta"}, "along_the_path": {"before": {"eV_against_the_top_on_the_structures_mesh": -0.99, "parting_Si2–Cl5_Å": 2.05, "bonded": "it lies clear of the slab"}, "top": {"eV_against_the_top_on_the_structures_mesh": 0.0, "parting_Si2–Cl5_Å": 2.66, "bonded": "Cl to 1 Si and 1 Ta"}, "after": {"eV_against_the_top_on_the_structures_mesh": -0.08, "parting_Si2–Cl5_Å": 3.25, "bonded": "Cl to 1 Si and 1 Ta"}}, "at_the_top": {"bonds_to_the_slab_Å": {"Cl5–Si(s)": [2.5], "Cl5–Ta(s)": [2.88]}, "own_bonds_Å": {"Cl1–Si2": 2.11, "Si2–H3": 1.51, "Si2–Cl4": 2.12, "Si2–Cl5": 2.66}, "bader_charge_e": -0.72, "bader_charges_e": {"Cl1": -0.74, "Si2": 1.95, "H3": -0.62, "Cl4": -0.73, "Cl5": -0.58}, "work_function_eV": {"the_layer_alone": 3.4, "with_it": 4.28}, "wavenumbers_cm-1": "130i 29 34 50 58 71 105 146 165 168 430 476 658 728 2017", "to_the_nearest_spectators_Å": ["Si2–H(l) 2.83", "Cl5–H(l) 2.87", "Si2–H(l) 3.10"], "structure_Å": "Cl1 0.00 0.00 4.82; Si2 -1.52 -1.04 3.80; H3 -2.72 -0.14 3.98; Cl4 -1.99 -2.73 4.99; Cl5 -1.02 -0.90 1.19; Ta(s) -0.98 -2.14 -1.41; Si(s) -0.10 0.36 -0.76; H(l) -4.02 -2.06 2.94; H(l) -1.52 -3.72 1.37; H(l) -1.47 1.83 2.65"}}, "notes": ["The two faces' tops are bound in unlike ways, so their difference includes a change of path.", "In RPBE the reactant lies above the free molecule at this structure, so barriers and rates from that state mean little there."], "doubts": ["Some of these results are doubtful; see the notes after them."], "notes_on_the_results": {"doubts": ["In rev-vdW-DF2 3 of 5 starts of SiHCl3* on the clean face didn't stay as they were. The lowest of those became SiCl3* + H*, 0.55 eV below the given state, which may be short-lived.", "In rev-vdW-DF2 1 of 5 starts of SiHCl2* on the clean face didn't stay as they were. The lowest of those became SiCl* + Cl* + H*, 0.55 eV below the given state, which may be short-lived.", "In rev-vdW-DF2 the minimum just after the top is shallow, and lies about 1.21 eV above the products' own states. The way on from there wasn't followed, so the barrier may be too low.", "Past the top one product has yet to bond to the surface. DFT didn't follow the rest of the way, so the barrier may be too low."]}, "run_times": ["a search for a fragment's layers with the learned potential PET-MAD (195 atoms): 5,855 s on 16 vCPUs (Intel Xeon).", "anneals by molecular dynamics, and relaxations with a learned potential, and not DFT (141 atoms): 106 s on one shared H100.", "relaxations with a learned potential, and not DFT (141 atoms): 1 s on one shared H100.", "rev-vdW-DF2 relaxation of a slab in our DFT code, 5 runs (141 atoms): 194 to 355 s each on 16 vCPUs (AMD EPYC).", "rev-vdW-DF2 single point on a slab in our DFT code, with a search for lower electronic states, 4 runs (141 to 146 atoms): 49 to 720 s each on 16 vCPUs (AMD EPYC, Intel Xeon).", "a search for a fragment's poses with the learned potential PET-MAD (92 atoms): 491 s on 16 vCPUs (AMD EPYC).", "a search for a step's saddles with the learned potential PET-MAD, 2 runs (92 to 146 atoms): 3,971 to 4,410 s each on 16 vCPUs (AMD EPYC).", "a search for a fragment's poses among spectators with the learned potential PET-MAD (146 atoms): 621 s on 16 vCPUs (AMD EPYC).", "rev-vdW-DF2 search for a saddle and its ends in our DFT code, with the learned potential PET-MAD choosing the steps (146 atoms): 1,172 s on 16 vCPUs (Intel Xeon).", "r²SCAN+rVV10 single point on a slab in our DFT code, with a search for lower electronic states, 2 runs (141 to 146 atoms): 226 to 427 s each on 16 vCPUs (AMD EPYC, Intel Xeon).", "optB88-vdW single point on a slab in our DFT code, with a search for lower electronic states, 2 runs (141 to 146 atoms): 87 to 139 s each on 16 vCPUs (AMD EPYC, Intel Xeon).", "RPBE single point on a slab in our DFT code, with a search for lower electronic states, 2 runs (141 to 146 atoms): 222 to 243 s each on 16 vCPUs (Intel Xeon).", "rev-vdW-DF2 force constants of an adsorbate by finite differences in our DFT code (146 atoms): 949 s on 16 vCPUs (Intel Xeon)."]}